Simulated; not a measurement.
{"formula": "HfFeSi", "space_group": "P-62m", "property": "magnetic moments under pressure", "method": {"name": "r²SCAN, from cells of slightly less and more volume with the shape and atoms relaxed, at 0 K", "program": "dft", "known_error": "In our tests of r²SCAN on three strongly magnetic metals, the net moment's fall with pressure was within 12% of the measured one in two of them, but three times too small in YFe₂, and in 29 crystals whose d ln m/d ln V was 1 or more, another meta-GGA found no magnetic order in half, and typically differed by a factor of two in the rest."}, "notes": ["The values leave out spin–orbit coupling.", "The remaining notes are on the crystal's structure and ground state.", "r²SCAN puts the magnetic metals Cr, Fe and Co too low in energy beside many of their compounds, so one that has been made can seem unstable, most of all where that element is among its competing phases.", "r²SCAN can give a metal moments that are too large, or that the real one lacks, and can choose the wrong order."], "caution": "The crystal's structure or ground state is in some doubt; see the notes after the results.", "values": {"log_moment_slope_with_log_volume": 2.06, "hydrostatic_bulk_modulus_GPa": 156}, "structure": {"cell": {"a": 6.575, "c": 3.556}, "sites": [["Hf", "3f", 0.41, 0, 0], ["Fe", "3g", 0.7528, 0, 0.5], ["Si", "1a", 0, 0, 0], ["Si", "2d", "1/3", "2/3", 0.5]], "relaxed_in": "r²SCAN", "starting_structure": "a calculated one from the Alexandria database"}, "ground_state": {"method": "r²SCAN", "program": "dft", "energy_above_hull_meV_per_atom": 16, "magnetic_order": "antiferromagnetic"}, "notes_on_the_results": {"notes": ["With 2% less and more volume (steps of 0.02 in ln V), and the shape and atoms relaxed, in the same magnetic order, the pressure changes by +3.26 and −2.98 GPa, which is a bulk modulus of 156 GPa. Each 1% of volume changes a by 0.32% and c by 0.36%.", "The integral of the spin density's size, which is 0.81 μB per atom, changes by −4.16% when squeezed and by +4.09% when stretched, so d ln m/d ln V is 2.06.", "The remaining notes are on the crystal's structure and ground state.", "The crystal lies 16 meV per atom above another structure of this formula, one from our own calculations in space group Pnma.", "In its magnetic order, a distortion shifts atoms by up to 0.01 Å, which is averaged out in the structure that is given."]}, "run_times": {"this_property": ["r²SCAN relaxation in a fixed cell, 6 runs (18 atoms, 360 k-points, spin-polarised): from 1.7 min (3 steps) to 3.6 min (4 steps) on 16 vCPUs (Intel Xeon), summing to 14 min."]}}